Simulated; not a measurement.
{"formula": "PdSe2", "space_group": "Pbca", "property": "relaxed structure and ground state", "method": {"name": "LAK", "program": "VASP 6.6.1", "in_general": "The crystal is relaxed with density functional theory in VASP, a plane-wave PAW code, using LAK, a meta-GGA functional, with spin. DFT starts from a learned potential's guess (PET-MAD or PET-OMat) where that lies near the starting structure, and from the starting structure too where the guess goes far. A few collinear magnetic orders are tried wherever a moment survives, and the relaxation keeps the starting symmetry unless such an order lowers it. All this is at 0 K, for perfectly ordered crystals, without zero-point energy, spin–orbit coupling, a Hubbard U or long-range dispersion forces. VASP gives the energies, forces and stresses, and our own optimiser moves the atoms and the cell, with the stress corrected for the finite cutoff."}, "structure": {"cell": {"a": 5.858, "b": 5.993, "c": 8.622}, "sites": [["Pd", "4a", 0, 0, 0], ["Se", "8c", 0.1094, 0.1165, 0.4156]], "relaxed_in": "LAK", "starting_structure": "a measured one from the Crystallography Open Database", "before_relaxation": {"space_group": "Pbca", "cell": {"a": 5.72, "b": 5.8, "c": 7.67}, "sites": [["Pd", "4a", 0, 0, 0], ["Se", "8c", 0.11, 0.12, 0.41]]}}, "values": {"volume_Å3_per_atom": 25.22, "density_g_per_cm3": 5.8, "formation_energy_eV_per_atom": -0.324, "band_gap_eV": 0.62, "least_direct_gap_eV": 1.15, "magnetic_order": "none"}, "measured": ["Measured at an unlisted temperature: a = 5.720 Å, b = 5.800 Å and c = 7.670 Å (Naturwissenschaften 44, 229, 1957; COD 1539273). The relaxed volume is 18.9% larger. In the measured cell, the relaxed fractional coordinates put every atom within 0.05 Å of its measured place. One Se atom's nearest Se in the measured crystal lies at 2.33 Å, and in the relaxed one those two lie 2.39 Å apart. Either the calculation or the measurement may be at fault, since published coordinates are often much less sure than the cell."], "notes_on_the_results": {"notes": ["Relaxed PdSe₂: space group Pbca, 12 atoms in the primitive cell, 25.22 Å³ per atom, 5.80 g/cm³", "Neighbours: Pd has 4 Se (2 at 2.49 and 2 at 2.50 Å) [PdSe₄ square, angles 86 to 94°]. Se has 1 Se at 2.39 Å and 2 Pd at 2.49 and 2.50 Å.", "The strongest bonds, judged by their lengths, form layers, and the shortest contact between those is Pd–Se at 3.71 Å.", "Formation energy: −0.324 eV per atom, from fcc Pd (space group Fm-3m, ferromagnetic in LAK, unlike the real metal) and trigonal Se (space group P3_121).", "Magnetism: no moments survive from a start with parallel spins.", "Band gap (LAK): 0.62 eV, indirect, from Γ to a point near k = (0.34, 0.44, 0). The least direct gap is 1.15 eV, at a point near k = (0.29, 0, 0). Here k is in the reciprocal axes of the conventional cell."]}, "run_times": {"this_calculation": ["VASP, LAK single point, 2 runs (12 atoms): 3.2 min (24 k-points, spin-polarised, light settings) and 5.0 min (64 k-points) on 4 vCPUs (Intel Xeon).", "The learned potential PET-OMat, finite-difference Hessian to precondition DFT's relaxation, 3 runs (12 atoms): 9 to 11 s each on 4 vCPUs (AMD EPYC), summing to 30 s.", "VASP, LAK relaxation, 3 runs (12 atoms): from 3.6 min (36 k-points, 3 steps) to 6.0 min (36 k-points, 7 steps) on 16 vCPUs (AMD EPYC), summing to 15 min.", "VASP, LAK single point with band energies (12 atoms, 72 k-points, bands at 140 k-points): 7.8 min on 16 vCPUs (AMD EPYC).", "Together these used 6.6 vCPU-hours."]}}